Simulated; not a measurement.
{"defect": "a vacancy of O", "place": "4.8 Å into the bixbyite In₂O₃ from interface 2, bixbyite In₂O₃(001) over amorphous Al₂O₃", "stack": "amorphous Al₂O₃ on bixbyite In₂O₃(001)", "series": ["the O vacancy in a stack of amorphous Al₂O₃ on bixbyite In₂O₃(001), by its depth at interface 2, bixbyite In₂O₃(001) over amorphous Al₂O₃"], "model": "The clean cell has 230 atoms and is 10.2 × 10.2 Å in the plane. It repeats 15 Å of bixbyite In₂O₃ and 12 Å of amorphous Al₂O₃, with no vacuum. The periodic stack has 15 Å of bixbyite In₂O₃(001), at its own lattice, and 12 Å of amorphous Al₂O₃, with two abrupt interfaces and no hydrogen. The glass was melted and quenched between the crystal's faces, with springs to keep the crystal whole, on the learned potential NEP89, and then annealed on the learned potential PET-MAD, while a restraint kept the layers from polarising along the normal. This one was chosen from 8 that r²SCAN relaxed, by their energies, gaps, built-in fields and odd coordinations. r²SCAN aged it by keeping whichever of 140 local disturbances lowered it, and relaxed its atoms and its period. It is one model of many possible local structures. The disorder of so small a cell leaves a built-in field of about 0.5 V/nm in the film, in HSE06, which shifts its levels with depth.", "method": "Plane-wave PAW DFT in our DFT code, with waves that fade out about a cutoff of 510 eV and end at 561, the one k-point (¼, ¼, ¼) and 0.01 eV of Gaussian smearing. The meta-GGA r²SCAN and the screened hybrid HSE06 each relaxed all the atoms, at a fixed lattice. The learned potential PET-MAD, which knows no charge, relaxed 46 starts near this site and proposed 14 forms. Rough neutral single points, and then the relaxed states' orbitals, suggested which charges could be stable with the Fermi level between about 0.0 and 2.9 eV on HSE06's scale below. No charge past ±4 was tried, nor past ±2 in a cell that differs from the clean one only by an O atom or an added H. r²SCAN relaxed the likeliest forms, and some that were built by rule, with the charge +2, +1, 0 or −1. In each charge that it held, it also relaxed any new form among the lowest two that another learned potential found from those forms and 32 or more distortions. That search had two rounds, whose starts and forms are counted together, repeats included. The second had more and other distortions, and handed up to twice as many forms to r²SCAN. HSE06 relaxed the lowest of them and further starts, with the charge +2, +1, 0 or −1. Each charge's lowest state was then solved again, in every functional, with a free spin and a search for lower electronic states. A charge counts only if it stays at the defect. Its periodic images are removed by this study's own solution of Komsa and Pasquarello's model, with a Gaussian charge and a fitted dipole between layers of calculated permittivity, lined up at the far atoms. As a check, HSE06 relaxed each state again in a cell of twice the area, without that search. A layer's band edges are calculated apart, in the same functional on a k-mesh, and lined up by the potential at its inner atoms. They are the bulk material's, and lack a thin layer's confinement, though a monolayer's are those of the lone sheet. A crystal's have r²SCAN's shift from spin–orbit coupling, which nothing else has, and a glass's lie in the tails of its bands. No energy has vibrations or temperature.", "known_errors": "Against 10 measured levels of dangling bonds at Si and SiC under SiO₂, HSE06 was 0.58 eV off on average (28% of the gap). That failed our check, as it did no better between like cases than predicting no change. On Si its +1/0 levels were on average 0.31 eV too low (28%), and its 0/−1 levels 0.13 eV too high (12%). On SiC those of a C adatom over a second-layer C, which may not be the measured centre, were 2.01 eV too high (62%). Against 46 measured levels of main-group defects in bulk crystals, placed in the middle of such stacks' channels, HSE06 gave a value for 43, and was 0.13 eV off on average (7% of the gap). That missed our marks, but beat predicting no change between like cases. Against 24 measured levels of transition metals placed likewise, HSE06 was 0.18 eV off on average (13% of the gap). That passed our check. Against 9 measured levels in insulators, which are less surely assigned, HSE06 gave a value for 7, and was 0.54 eV off on average (8% of the insulator's calculated gap), mostly too low. That missed our marks, but beat predicting no change between like cases. Against 36 measured valence offsets at insulators, HSE06 was 0.73 eV off on average (36% of their size), mostly too low. That missed our marks, but beat predicting no change between like cases. HSE06's isotropic hyperfine couplings were a median of 22% from 9 measured ones. That missed our marks, but beat predicting no change between like cases. A 4×4 k-mesh moved r²SCAN's formation energies of seven defects by up to 0.03 eV (about 1%) in a stack on Si that is 12 Å wide, and a Si vacancy's by 0.18 eV (about 5%) in one of 11 Å. The search for forms had one round unless the method says two, and it can miss a lower one, above all in a glass. After one round, a harder search put some charge over 0.1 eV lower in r²SCAN in 18 of 70 random defects, by 0.55 eV on average (19% of those formation energies) and up to 1.3. After two, a third round did so in 8 of 50 others, by 0.47 eV on average (23% of those formation energies) and up to 1.0. A state with fewer than two unpaired electrons had our DFT code's light search for lower electronic states, and its standard one lowered none of 180 such states. In 139 defects, VASP's r²SCAN levels on the same structures differed by 0.02 eV on average (0.8% of the first layer's HSE06 gap).", "notes": ["In a cell of twice the area, charge +2 and +1 relaxed to other bonds, which is part of its change there.", "In HSE06 the valence band of amorphous Al₂O₃ reaches into the gap of bixbyite In₂O₃, to 0.42 eV, so a level or a Fermi level under that lies in that band."], "conventions": "Edges, levels and orbitals count from each functional's own valence edge of bixbyite In₂O₃, where that layer comes nearest to the defect. A formation energy has the Fermi level there, and exchanges atoms with O₂ molecules. Atoms keep their numbers in the clean stack. The near atoms' places count from the defect's centre, with z across the layers. Each is at its periodic image nearest that, so a bond may cross the cell's edge. An IAO charge is an atom's charge in our DFT code's intrinsic atomic orbitals. A distortion includes any shift of whole layers against each other, which so small a cell can exaggerate.", "the_site_in_the_clean_stack_in_HSE06": {"atoms": [{"atom": "O80", "bonds_angstrom": ["In 2.098", "In 2.193", "In 2.213", "In 2.268"], "bond_angles_degrees": [98.0, 98.9, 99.8, 101.1, 125.9, 126.0], "iao_charge": -0.81}], "distances_between_its_neighbours_angstrom": [3.37, 3.37, 3.37, 3.41, 3.82, 3.84]}, "band_edges_eV": {"HSE06": {"bixbyite In₂O₃": {"valence": 0.0, "conduction": 2.6}, "amorphous Al₂O₃": {"valence": 0.42, "conduction": 5.85}}, "HISS": {"bixbyite In₂O₃": {"valence": 0.0, "conduction": 3.55}, "amorphous Al₂O₃": {"valence": 0.35, "conduction": 6.86}}, "TASK": {"bixbyite In₂O₃": {"valence": 0.0, "conduction": 2.67}, "amorphous Al₂O₃": {"valence": 0.49, "conduction": 6.61}}, "G₀W₀ from HSE06, in the bulk crystal, on HSE06's scale, with no like correction to the defect's levels": {"known_error": "G₀W₀'s edges aren't shown to be better than the hybrids'. It has no vertex terms or vibrations, its gap of Si is 1.41 eV, or 26% over the 1.12 measured at room temperature, and a start from r²SCAN made seven crystals' gaps 6 to 15% narrower.", "bixbyite In₂O₃": {"valence": -0.86, "conduction": 2.54}}}, "lowest held charges as the Fermi level rises through the gap of bixbyite In₂O₃": {"HSE06": ["+2", "+1", "0"], "HISS": ["+2", "+1", "0"], "TASK": ["+2", "+1", "0"]}, "charge_transition_levels": [{"charges": "+2/+1", "eV": {"HSE06": 2.44, "HISS": 3.05, "TASK": 1.92}, "against bixbyite In₂O₃": {"in the gap": ["HSE06", "HISS", "TASK", "r²SCAN"]}, "in_HSE06": {"both_charges_can_be_the_lowest": true, "mass_weighted_distortion_angstrom_root_u": 3.6, "from the edges of bixbyite In₂O₃, eV": {"over_valence": 2.44, "under_conduction": 0.16}, "from the edges of amorphous Al₂O₃, eV": {"over_valence": 2.03, "under_conduction": 3.41}, "at the fixed atoms of charge +2": {"vertical_level_eV": 2.99, "relaxation_energy_eV": 0.55}, "at the fixed atoms of charge +1": {"vertical_level_eV": 1.56, "relaxation_energy_eV": 0.88}, "eV in a cell of twice the area": 2.33}}, {"charges": "+1/0", "eV": {"HSE06": 2.47, "HISS": 3.09, "TASK": 1.98}, "against bixbyite In₂O₃": {"in the gap": ["HSE06", "HISS", "TASK"], "over the conduction edge": ["r²SCAN"]}, "in_HSE06": {"both_charges_can_be_the_lowest": true, "mass_weighted_distortion_angstrom_root_u": 7.2, "note": "The two charges differ in their bonds, so the distortion and any relaxation energy include that rebonding, which may have a barrier.", "from the edges of bixbyite In₂O₃, eV": {"over_valence": 2.47, "under_conduction": 0.13}, "from the edges of amorphous Al₂O₃, eV": {"over_valence": 2.05, "under_conduction": 3.39}, "at the fixed atoms of charge +1": {"vertical_level_eV": 3.08, "relaxation_energy_eV": 0.62}, "at the fixed atoms of charge 0": {"vertical_level_eV": 1.6, "relaxation_energy_eV": 0.87}, "eV in a cell of twice the area": 2.44}}], "U = E(q+1) + E(q−1) − 2E(q), in eV, by q": {"+1": {"HSE06": 0.03, "HISS": 0.04, "TASK": 0.07}}, "charge_states": [{"charge": "+2", "in_HSE06": {"net_spin_moment_mu_B": 0, "atoms": [{"atom": "In12", "bonds_angstrom": {"O89": 2.117, "O95": 2.12, "O105": 2.142, "O73": 2.152, "O61": 2.16}, "iao_charge": 1.21, "iao_charge_in_the_clean_stack": 1.23}, {"atom": "In21", "bonds_angstrom": {"O54": 2.075, "O49": 2.121, "O62": 2.14, "O74": 2.146, "O60": 2.153}, "iao_charge": 1.21, "iao_charge_in_the_clean_stack": 1.22}, {"atom": "In16", "bonds_angstrom": {"O93": 2.069, "O77": 2.101, "O96": 2.11, "O62": 2.184, "O63": 2.197}, "iao_charge": 1.23, "iao_charge_in_the_clean_stack": 1.23}, {"atom": "In24", "bonds_angstrom": {"O57": 2.054, "O63": 2.091, "O49": 2.143, "O73": 2.149, "O55": 2.171}, "iao_charge": 1.21, "iao_charge_in_the_clean_stack": 1.22}, {"atom": "Al128", "bonds_angstrom": {"O221": 1.746, "O213": 1.791, "O196": 1.805, "O228": 1.826}, "bond_angles_degrees": [95.2, 95.3, 101.2, 105.2, 127.1, 137.0], "iao_charge": 1.36, "iao_charge_in_the_clean_stack": 1.32}, {"atom": "O204", "bonds_angstrom": {"Al150": 1.806, "Al157": 1.898, "Al139": 1.99}, "bond_angles_degrees": [91.4, 97.2, 164.6], "iao_charge": -0.89, "iao_charge_in_the_clean_stack": -0.88}, {"atom": "Al133", "bonds_angstrom": {"O180": 1.873, "O217": 1.876, "O210": 1.919, "O221": 1.978, "O165": 1.986, "O230": 2.166}, "iao_charge": 1.33, "iao_charge_in_the_clean_stack": 1.32}, {"atom": "O196", "bonds_angstrom": {"Al158": 1.776, "Al128": 1.805, "Al150": 2.054}, "bond_angles_degrees": [98.7, 118.6, 142.6], "iao_charge": -0.88, "iao_charge_in_the_clean_stack": -0.88}], "distances_across_the_defect_angstrom": {"In21–In24": 3.6, "In12–In24": 3.71, "In16–In24": 3.75, "In21–In16": 3.76, "In12–In21": 4.21, "In12–In16": 4.28}, "new_bonds_angstrom": {"Al133–O230": 2.17, "Al139–O204": 1.99}, "broken_bonds_angstrom": {"Al128–O204": 2.77, "Al133–O196": 2.92}, "largest_move_of_a_host_atom_angstrom": {"within 5 Å": 0.31, "beyond": 0.56}, "localised_orbitals": [{"eV": 2.73, "spin": "both", "filling": 0.0, "share_on_the_near_atoms": 0.49, "largest_shares": {"In12": 0.09, "In21": 0.05, "O73": 0.04, "O89": 0.04}}], "included_correction_for_periodic_images_eV": 0.18, "near_atoms_angstrom": {"In12": [1.63, -1.09, -1.22], "In24": [1.25, 1.33, 1.57], "In21": [-1.49, -1.02, 1.62], "O73": [2.48, 0.41, 0.07], "In16": [-1.54, 1.77, -0.89], "O63": [0.01, 2.58, 0.44], "O62": [-2.58, 0.39, 0.44], "O49": [-0.36, 0.44, 2.68], "O89": [-0.01, -1.87, -2.31], "O61": [2.28, -2.31, 0.44], "O74": [-2.29, -2.37, 0.17], "O96": [-2.32, 0.43, -2.32], "O60": [0.06, -2.3, 2.41], "O105": [2.33, 0.33, -2.66], "O93": [-0.37, 2.81, -2.25], "O55": [2.41, 0.04, 2.88], "In14": [-3.53, -1.0, -1.11], "O77": [-2.75, 3.17, 0.11], "O95": [2.81, -2.47, -2.31], "O57": [2.33, 2.84, 2.46], "O54": [-2.74, -1.99, 2.96], "Al139": [-1.59, -3.94, -6.31], "O228": [-1.62, -1.43, -8.58], "O204": [-1.19, -4.26, -8.24], "Al157": [-2.1, 4.24, -8.4], "O165": [0.38, -2.38, -10.13], "Al128": [-2.43, -2.41, -9.89], "O213": [-4.14, -2.54, -9.39], "Al150": [-0.37, -4.5, -9.83], "O221": [-1.79, -1.46, -11.21], "O196": [-2.17, -4.0, -10.69], "Al133": [-0.2, -2.31, -12.03], "O210": [0.21, -4.14, -11.61], "O217": [0.19, -0.51, -12.4], "O230": [1.96, -2.21, -12.09], "O180": [-0.97, -2.49, 12.85], "Al158": [-2.9, 5.02, -11.85]}}, "change of HSE06's formation energy in a cell of twice the area, eV": 0.14}, {"charge": "+1", "formation_energy_eV": {"HSE06": 1.4, "HISS": 1.27}, "in_HSE06": {"net_spin_moment_mu_B": 1, "atoms": [{"atom": "In12", "bonds_angstrom": {"O105": 2.183, "O95": 2.191, "O89": 2.205, "O61": 2.212, "O73": 2.23}, "iao_charge": 1.03, "iao_charge_in_the_clean_stack": 1.23}, {"atom": "In21", "bonds_angstrom": {"O54": 2.115, "O49": 2.148, "O74": 2.149, "O62": 2.158, "O60": 2.16}, "iao_charge": 1.14, "iao_charge_in_the_clean_stack": 1.22}, {"atom": "In16", "bonds_angstrom": {"O93": 2.076, "O77": 2.129, "O96": 2.13, "O62": 2.176, "O63": 2.207}, "iao_charge": 1.19, "iao_charge_in_the_clean_stack": 1.23}, {"atom": "In24", "bonds_angstrom": {"O57": 2.075, "O63": 2.098, "O73": 2.151, "O49": 2.161, "O55": 2.185}, "iao_charge": 1.18, "iao_charge_in_the_clean_stack": 1.22}, {"atom": "Al128", "bonds_angstrom": {"O221": 1.753, "O213": 1.791, "O196": 1.808, "O228": 1.823}, "bond_angles_degrees": [94.3, 95.0, 101.3, 105.3, 126.3, 138.5], "iao_charge": 1.36, "iao_charge_in_the_clean_stack": 1.32}, {"atom": "O204", "bonds_angstrom": {"Al150": 1.799, "Al157": 1.897, "Al139": 2.014}, "bond_angles_degrees": [91.7, 96.8, 163.1], "iao_charge": -0.89, "iao_charge_in_the_clean_stack": -0.88}, {"atom": "Al133", "bonds_angstrom": {"O180": 1.872, "O217": 1.878, "O210": 1.918, "O221": 1.97, "O165": 1.977, "O230": 2.182}, "iao_charge": 1.33, "iao_charge_in_the_clean_stack": 1.32}, {"atom": "O196", "bonds_angstrom": {"Al158": 1.77, "Al128": 1.808, "Al150": 2.061}, "bond_angles_degrees": [98.1, 118.4, 143.5], "iao_charge": -0.89, "iao_charge_in_the_clean_stack": -0.88}], "distances_across_the_defect_angstrom": {"In21–In24": 3.53, "In12–In24": 3.54, "In21–In16": 3.63, "In16–In24": 3.67, "In12–In21": 3.91, "In12–In16": 4.04}, "new_bonds_angstrom": {"Al133–O230": 2.18, "Al139–O204": 2.01}, "broken_bonds_angstrom": {"Al128–O204": 2.72, "Al133–O196": 2.91}, "largest_move_of_a_host_atom_angstrom": {"within 5 Å": 0.2, "beyond": 0.52}, "hirshfeld_spins": {"In12": 0.25, "In21": 0.1, "In16": 0.07, "O73": 0.06}, "hyperfine_couplings_MHz": [{"atom": "In12", "isotope": "In-115", "isotropic": 2286.0, "principal_values": [2236.3, 2238.5, 2383.1]}, {"atom": "In21", "isotope": "In-115", "isotropic": 469.3, "principal_values": [452.5, 453.9, 501.3]}, {"atom": "In16", "isotope": "In-115", "isotropic": 223.3, "principal_values": [214.1, 215.0, 240.6]}, {"atom": "In24", "isotope": "In-115", "isotropic": 223.4, "principal_values": [217.7, 218.8, 233.8]}], "localised_orbitals": [{"eV": 1.91, "spin": "up", "filling": 1.0, "share_on_the_near_atoms": 0.8, "largest_shares": {"In12": 0.23, "In21": 0.09, "O89": 0.07, "O73": 0.07}}, {"eV": 2.89, "spin": "down", "filling": 0.0, "share_on_the_near_atoms": 0.57, "largest_shares": {"In12": 0.13, "In21": 0.06, "O73": 0.04, "In16": 0.04}}], "included_correction_for_periodic_images_eV": 0.04, "near_atoms_angstrom": {"In12": [1.49, -1.03, -1.12], "In21": [-1.38, -1.02, 1.53], "In24": [1.28, 1.3, 1.54], "In16": [-1.47, 1.7, -0.86], "O63": [0.05, 2.61, 0.46], "O62": [-2.6, 0.38, 0.44], "O73": [2.64, 0.44, 0.11], "O49": [-0.33, 0.45, 2.7], "O89": [-0.03, -1.94, -2.43], "O74": [-2.26, -2.39, 0.14], "O96": [-2.31, 0.42, -2.33], "O61": [2.32, -2.31, 0.48], "O60": [0.1, -2.31, 2.44], "O105": [2.3, 0.34, -2.62], "O93": [-0.36, 2.79, -2.24], "O55": [2.44, 0.04, 2.9], "In14": [-3.52, -1.0, -1.11], "O77": [-2.7, 3.15, 0.09], "O95": [2.76, -2.42, -2.25], "O54": [-2.68, -1.95, 2.92], "O57": [2.35, 2.82, 2.45], "Al139": [-1.6, -3.94, -6.31], "O228": [-1.64, -1.42, -8.57], "O204": [-1.22, -4.25, -8.26], "Al157": [-2.12, 4.24, -8.41], "O165": [0.38, -2.37, -10.13], "Al128": [-2.43, -2.42, -9.87], "O213": [-4.15, -2.55, -9.39], "Al150": [-0.38, -4.5, -9.84], "O221": [-1.8, -1.47, -11.21], "O196": [-2.18, -4.0, -10.71], "Al133": [-0.22, -2.31, -12.02], "O210": [0.21, -4.14, -11.61], "O217": [0.19, -0.51, -12.39], "O230": [1.96, -2.21, -12.09], "O180": [-0.97, -2.49, 12.85], "Al158": [-2.91, 5.02, -11.85]}}, "change of HSE06's formation energy in a cell of twice the area, eV": 0.03}, {"charge": "0", "formation_energy_eV": {"HSE06": 3.86, "HISS": 4.37}, "in_HSE06": {"net_spin_moment_mu_B": 0, "atoms": [{"atom": "In12", "bonds_angstrom": {"O105": 2.26, "O61": 2.294, "O73": 2.299, "O89": 2.315, "O95": 2.334}, "iao_charge": 0.83, "iao_charge_in_the_clean_stack": 1.23}, {"atom": "In21", "bonds_angstrom": {"O74": 2.154, "O60": 2.171, "O54": 2.179, "O49": 2.18, "O62": 2.19}, "iao_charge": 1.07, "iao_charge_in_the_clean_stack": 1.22}, {"atom": "In16", "bonds_angstrom": {"O93": 2.088, "O96": 2.152, "O77": 2.163, "O62": 2.17, "O63": 2.214}, "iao_charge": 1.15, "iao_charge_in_the_clean_stack": 1.23}, {"atom": "In24", "bonds_angstrom": {"O57": 2.089, "O63": 2.106, "O73": 2.149, "O49": 2.171, "O55": 2.199}, "iao_charge": 1.15, "iao_charge_in_the_clean_stack": 1.22}], "distances_across_the_defect_angstrom": {"In12–In24": 3.33, "In21–In24": 3.44, "In21–In16": 3.48, "In12–In21": 3.52, "In16–In24": 3.59, "In12–In16": 3.73}, "largest_move_of_a_host_atom_angstrom": {"within 5 Å": 0.23, "beyond": 0.07}, "localised_orbitals": [{"eV": 1.89, "spin": "both", "filling": 1.0, "share_on_the_near_atoms": 0.83, "largest_shares": {"In12": 0.25, "In21": 0.1, "O73": 0.07, "O89": 0.07}}], "included_correction_for_periodic_images_eV": 0.0, "near_atoms_angstrom": {"In12": [1.33, -0.91, -0.97], "In21": [-1.25, -1.01, 1.43], "In16": [-1.38, 1.65, -0.82], "In24": [1.31, 1.29, 1.53], "O62": [-2.62, 0.38, 0.43], "O63": [0.09, 2.66, 0.49], "O49": [-0.3, 0.46, 2.73], "O73": [2.76, 0.49, 0.16], "O89": [-0.07, -1.96, -2.49], "O74": [-2.26, -2.38, 0.11], "O96": [-2.31, 0.45, -2.35], "O61": [2.36, -2.3, 0.54], "O60": [0.14, -2.31, 2.47], "O105": [2.28, 0.38, -2.57], "O93": [-0.35, 2.8, -2.22], "In14": [-3.52, -0.97, -1.11], "O55": [2.46, 0.04, 2.92], "O77": [-2.66, 3.15, 0.08], "O95": [2.72, -2.35, -2.17], "O54": [-2.61, -1.91, 2.87], "O57": [2.38, 2.82, 2.46]}}, "change of HSE06's formation energy in a cell of twice the area, eV": 0.0}], "to_add_to_HSE06's_formation_energies_eV": {"with O from bixbyite In₂O₃ that is in equilibrium with the element In": -2.72}, "charges_tried_and_not_held": {"HSE06": {"−1": "an electron lay in the stack's own empty states, wholly or in part"}}, "agreement_of_the_functionals": {"formation_energies_of_one_sign": "2 of 3"}, "run_times": ["r²SCAN relaxation in our DFT code, 16 runs (229 to 230 atoms): 58 to 725 s each on 16 vCPUs (AMD EPYC, AMD EPYC 9755, AMD EPYC 9R45, Intel Xeon).", "search of the defect's forms with the learned potential PET-MAD, 2 runs (229 atoms): 175 to 330 s each on 16 vCPUs (AMD EPYC, Intel Xeon).", "r²SCAN single point with a search for lower states in our DFT code, 4 runs (229 to 230 atoms): 100 to 484 s each on 16 vCPUs (AMD EPYC, Intel Xeon, Intel Xeon Platinum 8488C).", "r²SCAN rough single points on the proposed forms in our DFT code, 4 runs (229 atoms): 78 to 179 s each on 16 vCPUs (Intel Xeon, Intel Xeon 6975P-C).", "r²SCAN relaxation in our DFT code (229 atoms): 12 s on one H100.", "relaxations with a learned potential, and not DFT, 6 runs (229 atoms): 7 to 12 s each on one shared H100.", "HSE06 relaxation in our DFT code, 5 runs (229 to 230 atoms): 186 to 1,255 s each on 16 vCPUs (AMD EPYC, Intel Xeon).", "HSE06 single point with a search for lower states in our DFT code, 8 runs (229 to 230 atoms): 371 to 3,667 s each on 32 vCPUs (AMD EPYC, Intel Xeon).", "HISS single point with a search for lower states in our DFT code, 4 runs (229 to 230 atoms): 462 to 2,430 s each on 32 vCPUs (AMD EPYC, Intel Xeon).", "TASK single point with a search for lower states in our DFT code, 4 runs (229 to 230 atoms): 94 to 193 s each on 16 vCPUs (AMD EPYC, Intel Xeon).", "HSE06 relaxation in our DFT code (460 atoms): 26 s on one H200.", "HSE06 relaxation in our DFT code, 3 runs (459 atoms): 27 to 71 s each on one H100."]}